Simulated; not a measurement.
{"formula": "Sb2S3", "space_group": "Pnma", "property": "a dopant's or impurity's charge states, levels and formation energy", "of": {"defect": "interstitial N"}, "series": ["Guests between the atoms in Sb2S3 (Pnma)", "N between the atoms in different crystals"], "results": {"r²SCAN+rVV10": {"method": {"name": "r²SCAN+rVV10 supercell at one k-point, searched from several starting structures in PBEsol, corrected for its size, and set against HSE06's band edges, with the energies of the states that are stable or nearly so from a larger supercell of 120 atoms at four k-points", "program": "VASP 6.6.1 for the supercells and the alignment of the band edges, and our DFT code for the host's permittivities, gap in HSE06 and competing phases, with our own scripts for the search, the relaxations and the size correction", "known_error": "As it's run here, against 10 measured levels of interstitials (all in Si or Ge), this method was 0.08 eV off on average, or 7% of the gap (18% at worst), where guessing mid-gap is 27% off. Any that it didn't find in the gap (2) count as at its edge. That passed our mark. The tests of the method as it's run here weren't blind: the calculation, and our rules for which values count, were refined after results on those cases had been seen, though nothing was fitted to them. Formation energies were checked only for 8 interstitial 3d metals in Si, and were 0.43 eV (16%) from measured ones on average, and mostly too low.", "formation_energies": "They are VASP's, all raised by 0.18 eV, which is our DFT code's difference from it on single points at a charge of −1, each with its own elements. That is because VASP's PAW files here are lighter."}, "values": {"host_band_gap_in_HSE06_eV": 1.83, "stable_charges": [5, 4, 3, 0, -1, -3], "further_charges_may_be_stable": true, "transition_levels": [{"charges": "+5/+4", "below_conduction_band_eV": 1.42}, {"charges": "+4/+3", "below_conduction_band_eV": 1.4}, {"charges": "+3/0", "above_valence_band_eV": 0.56, "below_conduction_band_eV": 1.27}, {"charges": "0/-1", "below_conduction_band_eV": 1.26}, {"charges": "-1/-3", "above_valence_band_eV": 1.31, "below_conduction_band_eV": 0.51}], "formation_energy_with_fermi_level_at_valence_band_top_eV": {"+5": 0.64, "+4": 1.05, "+3": 1.48, "+2": 2.19, "+1": 2.63, "0": 3.16, "-1": 3.72, "-2": 5.81, "-3": 6.35}, "formation_energy_with_fermi_level_in_mid_gap_eV": 2.81, "growth_for_these_energies": {"favours_the_defect": "most", "chemical_potentials_from_elements_at_0_K_eV": {"N": -1.03}, "in_equilibrium_with": ["N₂ gas at 1000 K and 1 bar"]}, "unpaired_electrons": {"+5": 0, "+4": 1, "+3": 0, "0": 1, "-1": 0, "-3": 0}}, "bader_charges": {"method": "Bader's partition of r²SCAN+rVV10's density in our DFT code, on VASP's structures and spins, in units of e. They are usually much smaller than formal charges.", "by_the_cell's_charge": {"+5": {"guest": -1.4, "nearest_neighbours": [{"element": "S", "count": 2, "mean_charge": 0.44, "in_the_perfect_crystal": -0.84}]}, "+4": {"guest": -1.34, "nearest_neighbours": [{"element": "S", "count": 2, "mean_charge": 0.28, "in_the_perfect_crystal": -0.84}]}, "+3": {"guest": -1.23, "nearest_neighbours": [{"element": "S", "count": 2, "mean_charge": 0.16, "in_the_perfect_crystal": -0.84}]}, "0": {"guest": -1.38, "nearest_neighbours": [{"element": "S", "count": 1, "mean_charge": 0.22, "in_the_perfect_crystal": -0.88}]}, "−1": {"guest": -1.41, "nearest_neighbours": [{"element": "S", "count": 1, "mean_charge": -0.01, "in_the_perfect_crystal": -0.88}]}, "−3": {"guest": -1.57, "nearest_neighbours": [{"element": "Sb", "count": 3, "mean_charge": 1.4, "in_the_perfect_crystal": 1.28}]}}}, "second_code": {"method": "Our DFT code repeated the stable states in r²SCAN+rVV10 as single points on VASP's structures and spins, with its own PAW files and its own energies of the elements. It then searched each for a lower electronic state, with the spin free and the atoms held. The structures, the band edges, any change in a larger supercell and any hydrogen-like estimate are taken from the first calculation, so those aren't checked.", "levels_above_valence_band": {"(+5/+4)": {"difference_as_percent_of_the_gap": 0.7}, "(+4/+3)": {"dft_eV": 0.43, "difference_as_percent_of_the_gap": 0.2}, "(+3/0)": {"VASP_eV": 0.56, "dft_eV": 0.56, "difference_as_percent_of_the_gap": 0.1}, "(0/−1)": {"difference_as_percent_of_the_gap": 0.6}, "(−1/−3)": {"VASP_eV": 1.31, "dft_eV": 1.29, "difference_as_percent_of_the_gap": -1.2}}, "formation_energy_from_the_elements_in_mid_gap": {"dft_eV": 1.78, "difference_as_percent": 11.2}, "search_by_charge": {"+5": "It found no state more than 0.05 eV lower.", "+4": "It found no state more than 0.05 eV lower.", "+3": "It found no state more than 0.05 eV lower.", "0": "It found no state more than 0.05 eV lower.", "−1": "It found no state more than 0.05 eV lower.", "−3": "It found no state more than 0.05 eV lower."}}, "g0w0": {"method": "Our DFT code ran G₀W₀ from r²SCAN, without spin–orbit coupling, on the host's own cell, with a k-mesh of 4×2×2, and on the defect's closed shells, with the supercell's 60 sites and one k-point. A closed shell's quasiparticle gives the level with the atoms held, and our own code corrects that for the cell's size, taking its charge as a point. VASP's energy of the relaxation that follows is added where an electron leaves, and subtracted where one arrives. A level that takes several electrons at once is the mean of its steps. These levels weren't converged in the cell's size or checked against measurements, and a d or f level can depend strongly on the functional from which G₀W₀ starts.", "host's_gap_eV": 1.91, "levels": {"(+5/+4)": {"G₀W₀'s_level_above_its_valence_band_eV": 0.5, "as_percent_of_its_gap": 26, "steps": [{"from_charge": 5, "to_charge": 4, "G₀W₀'s_level_with_the_atoms_held_eV": 0.97, "r²SCAN+rVV10's_relaxation_energy_eV": 0.25, "change_in_a_larger_supercell_eV": -0.23}]}, "(+4/+3)": {"G₀W₀'s_level_above_its_valence_band_eV": 0.38, "as_percent_of_its_gap": 20, "steps": [{"from_charge": 3, "to_charge": 4, "G₀W₀'s_level_with_the_atoms_held_eV": 0.04, "r²SCAN+rVV10's_relaxation_energy_eV": 0.46, "change_in_a_larger_supercell_eV": -0.12}]}, "(+3/0)": {"r²SCAN+rVV10's_level_as_percent_of_HSE06's_gap": 31, "as_percent_of_its_gap": 30, "steps": [{"from_charge": 3, "to_charge": 2, "G₀W₀'s_level_with_the_atoms_held_eV": 1.04, "r²SCAN+rVV10's_relaxation_energy_eV": 0.25, "change_in_a_larger_supercell_eV": -0.04}, {"from_charge": 1, "to_charge": 2, "G₀W₀'s_level_with_the_atoms_held_eV": -0.03, "r²SCAN+rVV10's_relaxation_energy_eV": 0.45, "change_in_a_larger_supercell_eV": -0.09}, {"from_charge": 1, "to_charge": 0, "G₀W₀'s_level_with_the_atoms_held_eV": 1.06, "r²SCAN+rVV10's_relaxation_energy_eV": 0.44, "change_in_a_larger_supercell_eV": -0.01}]}, "(0/−1)": {"r²SCAN+rVV10's_level_as_percent_of_HSE06's_gap": 31, "G₀W₀'s_level_above_its_valence_band_eV": 0.5, "as_percent_of_its_gap": 26, "steps": [{"from_charge": -1, "to_charge": 0, "G₀W₀'s_level_with_the_atoms_held_eV": 0.27, "r²SCAN+rVV10's_relaxation_energy_eV": 0.21, "change_in_a_larger_supercell_eV": 0.01}]}}}}, "HSE06": {"method": {"name": "HSE06 supercell at one k-point, with the atoms relaxed from where r²SCAN+rVV10 left them after a search in PBEsol, and corrected for its size, with r²SCAN+rVV10's changes of energy in a larger supercell of 120 atoms at four k-points", "program": "Our DFT code, after the semilocal runs in VASP 6.6.1, with our own scripts for the search, the relaxations and the size correction", "known_error": "As it's run here, against 9 measured levels of interstitials (all in Si or Ge), this method was 0.13 eV off on average, or 12% of the gap (28% at worst), where guessing mid-gap is 26% off. Any that it didn't find in the gap (2) count as at its edge. That missed our pass mark, since it lacked over a fifth of the levels. It gave no value for 1 more. The tests of the method as it's run here weren't blind: the calculation, and our rules for which values count, were refined after results on those cases had been seen, though nothing was fitted to them."}, "values": {"host_band_gap_eV": 1.84, "stable_charges": [5, 4, 3, -1, -3], "further_charges_may_be_stable": true, "transition_levels": [{"charges": "+5/+4", "above_valence_band_eV": 0.31, "below_conduction_band_eV": 1.53}, {"charges": "+4/+3", "above_valence_band_eV": 0.43, "below_conduction_band_eV": 1.41}, {"charges": "+3/-1", "above_valence_band_eV": 0.56, "below_conduction_band_eV": 1.28}, {"charges": "-1/-3", "above_valence_band_eV": 1.33, "below_conduction_band_eV": 0.5}]}}, "DD-RSH-CAM": {"method": {"name": "DD-RSH-CAM supercell at one k-point, with the atoms relaxed from where r²SCAN+rVV10 left them after a search in PBEsol, and corrected for its size, with r²SCAN+rVV10's changes of energy in a larger supercell of 120 atoms at four k-points", "program": "Our DFT code, after the semilocal runs in VASP 6.6.1, with our own scripts for the search, the relaxations and the size correction", "known_error": "As it's run here, against 9 measured levels of interstitials (all in Si or Ge), this method was 0.23 eV off on average, or 20% of the gap (54% at worst), and mostly too high, where guessing mid-gap is 26% off. Any that it didn't find in the gap (2) count as at its edge. That missed our pass mark, since it lacked over a fifth of the levels. It gave no value for 1 more. The tests of the method as it's run here weren't blind: the calculation, and our rules for which values count, were refined after results on those cases had been seen, though nothing was fitted to them."}, "values": {"host_band_gap_eV": 1.81, "stable_charges": [5, 4, 3, -1, -3], "further_charges_may_be_stable": true, "transition_levels": [{"charges": "+5/+4", "above_valence_band_eV": 0.3, "below_conduction_band_eV": 1.51}, {"charges": "+4/+3", "above_valence_band_eV": 0.43, "below_conduction_band_eV": 1.39}, {"charges": "+3/-1", "below_conduction_band_eV": 1.24}, {"charges": "-1/-3", "above_valence_band_eV": 1.34, "below_conduction_band_eV": 0.47}]}}}, "formation_energy_from_the_elements_in_mid_gap": {"about": "The guest comes from its element at 0 K, and any atom that it replaces returns to its own, so no compound limits their chemical potentials. The Fermi level is in the middle of HSE06's gap, and each method has its own lowest charge there. The elements have r²SCAN's structures and magnetic orders in each method, but for weak moments and moves worth under 0.05 eV, and any change that r²SCAN found in a larger supercell is added in each. Unless it's noted otherwise, the r²SCAN and rev-vdW-DF2 values are VASP's, shifted by our DFT code's difference from it on single points in r²SCAN. The HSE06 value comes from the same code and supercells as its levels, with no dispersion forces. The rev-vdW-DF2 value comes from single points in VASP on r²SCAN's structures and spins, at each charge within 0.5 eV of the lowest in r²SCAN. HSE06's and rev-vdW-DF2's formation energies haven't been checked against measurements.", "r²SCAN+rVV10": {"program": "VASP, shifted towards our DFT code", "charge": -1, "energy_eV": 1.78}, "HSE06": {"program": "our DFT code", "charge": -1, "energy_eV": 2.12, "by_charge_with_fermi_level_at_valence_band_top_eV": {"+5": 0.06, "+4": 0.36, "+3": 0.79, "−1": 3.04, "−3": 5.71}}, "rev-vdW-DF2": {"program": "VASP, shifted towards our DFT code", "charge": -1, "energy_eV": 1.71}, "agreement": {"on_the_sign": "they agree"}}, "explaining_quantities": {"about": "These are for the first supercell, and the charges that came out stable, except those whose energy is only an estimate. Each functional relaxes from the last one's structure, and stops once it's predicted to gain under 8 meV more (16 in r²SCAN, after its first step), so distances may be a few hundredths of an Å off its own minimum, or still the last one's. One k-point can split bonds that should be equal, by as much as 6% for a soft centre in a narrow gap, and so a splitting of that size doesn't show a real distortion. A guest's move off its site may be false too. Orbitals are Kohn–Sham ones at the supercell's one k-point, which misses the band edges, and count from that functional's own valence-band top with no correction for the cell's charge, so they aren't transition levels. The nearest atoms needn't all be bonded.", "host_band_edges_on_r²SCAN+rVV10's_structure_with_the_mean_potentials_aligned": {"r²SCAN+rVV10": {"valence_band_top_eV": 0.0, "conduction_band_bottom_eV": 1.45}, "HSE06": {"valence_band_top_eV": -0.23, "conduction_band_bottom_eV": 1.6}}, "host_static_permittivity_in_r²SCAN_principal_values": [11.1, 76.5, 126.2], "r²SCAN+rVV10": {"moments_and_shares": "within VASP's atomic spheres", "by_charge": {"+5": {"nearest_atoms_Å": {"S": [1.62, 1.63], "Sb": [2.29, 3.37]}, "largest_move_of_a_host_atom_Å": 0.62, "the_cell's_moment_μB": 0, "highest_filled_orbital": {"eV": -0.12, "percent_on_the_guest": 0}, "lowest_empty_orbital": {"eV": 0.5, "percent_on_the_guest": 24}}, "+4": {"nearest_atoms_Å": {"S": [1.65, 1.66, 3.29], "Sb": [2.26]}, "largest_move_of_a_host_atom_Å": 0.63, "the_cell's_moment_μB": 1, "moment_on_the_guest_μB": 0.2, "highest_filled_orbital": {"eV": -0.01, "percent_on_the_guest": 16}, "lowest_empty_orbital": {"eV": 0.46, "percent_on_the_guest": 15}}, "+3": {"nearest_atoms_Å": {"S": [1.67, 1.7], "Sb": [2.31, 3.18]}, "largest_move_of_a_host_atom_Å": 0.63, "the_cell's_moment_μB": 0, "highest_filled_orbital": {"eV": -0.04, "percent_on_the_guest": 9}, "lowest_empty_orbital": {"eV": 0.63, "percent_on_the_guest": 20}}, "0": {"nearest_atoms_Å": {"S": [1.66], "Sb": [2.13, 2.47, 2.56]}, "largest_move_of_a_host_atom_Å": 0.81, "the_cell's_moment_μB": 1, "moment_on_the_guest_μB": 0.21, "highest_filled_orbital": {"eV": 0.11, "percent_on_the_guest": 14}, "lowest_empty_orbital": {"eV": 0.59, "percent_on_the_guest": 21}}, "-1": {"nearest_atoms_Å": {"S": [1.69], "Sb": [2.14, 2.33, 2.45]}, "largest_move_of_a_host_atom_Å": 0.91, "the_cell's_moment_μB": 0, "highest_filled_orbital": {"eV": 0.24, "percent_on_the_guest": 12}, "lowest_empty_orbital": {"eV": 1.75, "percent_on_the_guest": 1}}, "-3": {"nearest_atoms_Å": {"Sb": [2.05, 2.05, 2.05], "S": [2.98]}, "largest_move_of_a_host_atom_Å": 0.84, "the_cell's_moment_μB": 0, "highest_filled_orbital": {"eV": 0.0, "percent_on_the_guest": 29}, "lowest_empty_orbital": {"eV": 1.72, "percent_on_the_guest": 0}}}}, "HSE06": {"moments_and_shares": "Hirshfeld's and Voronoi's, in our DFT code", "by_charge": {"+5": {"nearest_atoms_Å": {"S": [1.61, 1.62], "Sb": [2.28, 3.37]}, "largest_move_of_a_host_atom_Å": 0.66, "the_cell's_moment_μB": 0, "highest_filled_orbital": {"eV": -0.16, "percent_on_the_guest": 0}, "lowest_empty_orbital": {"eV": 0.95, "percent_on_the_guest": 19}}, "+4": {"nearest_atoms_Å": {"S": [1.64, 1.69, 3.25], "Sb": [2.21]}, "largest_move_of_a_host_atom_Å": 0.69, "the_cell's_moment_μB": 1, "moment_on_the_guest_μB": 0.27, "highest_filled_orbital": {"percent_on_the_guest": 9}, "lowest_empty_orbital": {"eV": 1.07, "percent_on_the_guest": 18}}, "+3": {"nearest_atoms_Å": {"S": [1.69, 1.72, 3.17], "Sb": [2.18]}, "largest_move_of_a_host_atom_Å": 0.69, "the_cell's_moment_μB": 0, "highest_filled_orbital": {"eV": -0.12, "percent_on_the_guest": 10}, "lowest_empty_orbital": {"eV": 1.29, "percent_on_the_guest": 9}}, "-1": {"nearest_atoms_Å": {"S": [1.68], "Sb": [2.11, 2.31, 2.44]}, "largest_move_of_a_host_atom_Å": 0.91, "the_cell's_moment_μB": 0, "highest_filled_orbital": {"eV": 0.21, "percent_on_the_guest": 10}, "lowest_empty_orbital": {"eV": 2.19, "percent_on_the_guest": 0}}, "-3": {"nearest_atoms_Å": {"Sb": [2.02, 2.03, 2.03], "S": [2.95]}, "largest_move_of_a_host_atom_Å": 0.89, "the_cell's_moment_μB": 0, "highest_filled_orbital": {"eV": -0.12, "percent_on_the_guest": 7}, "lowest_empty_orbital": {"eV": 2.14, "percent_on_the_guest": 0}}}}, "DD-RSH-CAM": {"moments_and_shares": "Hirshfeld's and Voronoi's, in our DFT code", "by_charge": {"+5": {"nearest_atoms_Å": {"S": [1.6, 1.61], "Sb": [2.27, 3.36]}, "largest_move_of_a_host_atom_Å": 0.65, "the_cell's_moment_μB": 0, "highest_filled_orbital": {"percent_on_the_guest": 0}, "lowest_empty_orbital": {"eV": 0.98, "percent_on_the_guest": 18}}, "+4": {"nearest_atoms_Å": {"S": [1.64, 1.68, 3.25], "Sb": [2.21]}, "largest_move_of_a_host_atom_Å": 0.68, "the_cell's_moment_μB": 1, "moment_on_the_guest_μB": 0.29, "highest_filled_orbital": {"eV": -0.2, "percent_on_the_guest": 6}, "lowest_empty_orbital": {"eV": 1.1, "percent_on_the_guest": 17}}, "+3": {"nearest_atoms_Å": {"S": [1.68, 1.71, 3.18], "Sb": [2.2]}, "largest_move_of_a_host_atom_Å": 0.67, "the_cell's_moment_μB": 0, "highest_filled_orbital": {"eV": -0.13, "percent_on_the_guest": 9}, "lowest_empty_orbital": {"eV": 1.27, "percent_on_the_guest": 9}}, "-1": {"nearest_atoms_Å": {"S": [1.68], "Sb": [2.11, 2.31, 2.43]}, "largest_move_of_a_host_atom_Å": 0.9, "the_cell's_moment_μB": 0, "highest_filled_orbital": {"eV": 0.18, "percent_on_the_guest": 9}, "lowest_empty_orbital": {"eV": 2.17, "percent_on_the_guest": 0}}, "-3": {"nearest_atoms_Å": {"Sb": [2.02, 2.03, 2.03], "S": [2.96]}, "largest_move_of_a_host_atom_Å": 0.88, "the_cell's_moment_μB": 0, "highest_filled_orbital": {"eV": -0.13, "percent_on_the_guest": 4}, "lowest_empty_orbital": {"eV": 2.12, "percent_on_the_guest": 0}}}}}, "structure": {"host": {"relaxed_in": "r²SCAN+rVV10", "relaxed_by": "our DFT code", "cell": {"a": 11.467, "b": 3.841, "c": 11.223}, "sites": [["Sb", "4c", 0.029, 0.25, 0.1735], ["Sb", "4c", 0.3524, 0.25, 0.9652], ["S", "4c", 0.0497, 0.25, 0.6223], ["S", "4c", 0.2047, 0.25, 0.3092], ["S", "4c", 0.3759, 0.25, 0.561]], "starting_structure": "a calculated one from the Materials Project"}, "defect_in_r²SCAN+rVV10": {"supercell_vectors_Å": [[0.0, 0.0, -11.223], [0.0, -11.467, 0.0], [-11.522, 0.0, 0.0]], "the_16_nearest_atoms_from_the_guest_by_charge_Å": {"+5": [["S", 0.02, -0.17, -1.61], ["S", -0.02, -1.29, 1.0], ["Sb", -0.02, 2.04, 1.04], ["Sb", -1.97, -2.58, -0.88], ["Sb", 2.01, -2.6, -0.87], ["S", 1.81, 2.85, -0.46], ["S", -1.84, 2.87, -0.45], ["S", 1.76, 1.12, 2.76], ["S", -1.8, 1.11, 2.78], ["Sb", 3.79, 1.81, 0.67], ["Sb", -2.07, 1.4, -3.46], ["Sb", 2.08, 1.42, -3.44], ["Sb", -3.83, 1.82, 0.66], ["S", -3.82, -1.78, 0.93], ["S", -3.84, 0.28, -1.99], ["S", 3.87, -1.76, 0.94]], "+4": [["S", -0.26, -1.35, 0.92], ["S", -0.11, -0.1, -1.65], ["Sb", -0.23, 1.97, 1.09], ["S", 1.61, 2.85, -0.36], ["Sb", 1.81, -2.66, -0.85], ["S", 1.53, 1.04, 2.87], ["Sb", -2.2, -2.57, -0.86], ["S", -2.07, 2.79, -0.4], ["S", -2.04, 0.99, 2.89], ["Sb", 1.79, 1.29, -3.17], ["Sb", 3.6, 1.76, 0.78], ["S", 3.63, 0.15, -1.87], ["S", 3.65, -1.85, 1.01], ["Sb", -2.3, 1.26, -3.33], ["S", -0.2, -3.7, -2.5], ["Sb", -4.06, 1.76, 0.76]], "+3": [["S", -0.29, -0.09, -1.64], ["S", -0.46, -1.38, 0.88], ["Sb", -0.48, 1.97, 1.11], ["Sb", 1.59, -2.64, -0.78], ["S", 1.38, 2.92, -0.31], ["S", 1.34, 1.05, 3.03], ["Sb", -2.4, -2.46, -0.79], ["Sb", 1.52, 1.32, -3.04], ["S", -2.36, 2.83, -0.39], ["S", 3.37, 0.17, -1.77], ["Sb", 3.33, 1.8, 0.84], ["S", -2.38, 1.01, 3.06], ["S", 3.42, -1.83, 1.06], ["Sb", -2.57, 1.28, -3.25], ["S", -0.44, -3.66, -2.45], ["S", -4.36, 0.19, -1.83]], "0": [["S", -0.03, -1.59, -0.47], ["Sb", -0.04, 1.66, -1.34], ["Sb", 1.79, 0.24, 1.69], ["Sb", -1.87, 0.23, 1.73], ["S", 1.97, 2.32, 0.32], ["S", -2.03, 2.3, 0.32], ["S", -0.03, 1.28, 3.11], ["S", 1.75, 0.32, -3.12], ["S", -1.83, 0.31, -3.08], ["Sb", 1.92, -2.0, -2.33], ["Sb", -2.0, -2.01, -2.29], ["S", 3.72, -0.81, -0.51], ["S", -3.83, -0.82, -0.49], ["Sb", 3.81, 1.46, -1.5], ["Sb", -3.87, 1.44, -1.5], ["S", 1.9, -3.61, 1.64]], "-1": [["S", -0.04, -0.55, -1.6], ["Sb", -0.03, 2.08, 0.47], ["Sb", 1.75, -1.14, 1.03], ["Sb", -1.87, -1.16, 1.07], ["S", 1.93, 1.06, 2.15], ["S", -2.0, 1.06, 2.14], ["S", -0.03, -1.9, 2.83], ["S", 1.77, 2.63, -1.43], ["S", -1.83, 2.62, -1.43], ["Sb", 1.88, 0.68, -3.03], ["Sb", -1.98, 0.67, -3.01], ["S", 3.77, -0.15, -0.71], ["S", -0.01, -3.89, -0.11], ["S", -3.83, -0.14, -0.73], ["Sb", 3.82, 2.11, 0.23], ["Sb", -0.02, 0.14, 4.37]], "-3": [["Sb", -1.69, 1.16, 0.02], ["Sb", 1.65, 1.22, 0.01], ["Sb", 0.01, -1.94, -0.67], ["S", -2.1, -1.96, 0.8], ["S", 2.1, -1.97, 0.82], ["S", -0.05, 2.89, -0.78], ["S", -2.02, 0.05, -2.28], ["S", 2.03, 0.08, -2.27], ["S", 0.01, 0.99, 2.92], ["Sb", 0.0, 1.24, -3.69], ["S", 0.03, -2.85, 3.45], ["S", 1.92, 3.83, 2.01], ["S", -1.93, 3.83, 2.01], ["Sb", 3.87, -2.67, -1.08], ["S", -3.81, 0.9, 2.85], ["Sb", -3.89, -2.67, -1.09]]}}}, "notes": {"on all the methods": ["Charges from +5 to −3 were calculated, in a supercell of 60 atoms whose images lie 11.2 Å apart. There, at one mean-value k-point, away from Γ, VASP relaxed 303 defect structures with PBEsol, and then, with r²SCAN+rVV10, the best at each charge that the defect held. A relaxation stops, often at its first step in the second functional, once it is predicted to gain under 4 meV more in the first or 8 meV in the second (16 after its first step), and that gain is counted. One that runs out of steps may have up to 50 meV left. The size correction (after Kumagai and Oba) uses a static permittivity of 11 to 126 by axis. Of the structures in PBEsol, 192 began from random places, at charges of +5, +4, +3, +2, +1, 0, −1 and −3, and 38 of these came to no usable end. An earlier best structure at each such charge was also relaxed further in PBEsol, towards a tolerance of 0.2 meV. Where PBEsol left other forms near the best there, the lowest few were relaxed in r²SCAN+rVV10 too. Last, twelve in PBEsol began from the best structure of a nearby charge, which led to a lower state at a charge of +5. That stage, with its finds carried to nearby charges, lowered the first supercell's own state by 0.98 eV at +5, 0.11 eV at 0 and 0.08 eV at −1. Since the first supercell's size can decide between close structures, four more of them, at charges of +5, +3 and −3, were relaxed in r²SCAN+rVV10 in a larger one too. No clearly lower state came of that.", "Only its likeliest places and some random ones were calculated, so a lower one may have been missed.", "A guest that takes a host atom's site, and leaves that atom between the others, can count as this defect too, but the search often misses such forms. The values aren't compared with those of the two as separate defects, which may cost less.", "Only the nearest neighbours are listed, so longer bonds may be left out.", "Every value leaves out spin–orbit coupling, which in r²SCAN+rVV10 narrows the host's gap by 0.06 eV (4%).", "The host was relaxed with its symmetry kept. On a coarser k-mesh that both codes took, VASP's gap with the supercell's PAW files differs from our DFT code's in HSE06 by −0.042 eV (−2.3%), and in DD-RSH-CAM by −0.082 eV (−4.5%). The conduction-band bottom is set by our DFT code's gap, so depths below it from VASP's cells would change by as much against VASP's own.", "DD-RSH-CAM's share of exact exchange comes from the electronic permittivity in r²SCAN, and wasn't made self-consistent. Fitted to the screening in the random-phase approximation on r²SCAN's bands, its inverse range is 1.24 Å⁻¹.", "The search can still miss a lower structure. In 91 settled defects of a random sample, twelve further random starting structures at each charge that they held lowered the least energy at some Fermi level by over 0.1 eV in 11, in r²SCAN's first supercell. The median of those falls was 0.4 eV (17% of the gap), and the largest 1.9 eV. Counting unstable charges too, 27 of 424 states fell by over 0.1 eV. This record's search had one more round than was tested there, and how often that still misses a structure wasn't measured.", "At a charge of 0 and −1, the search's last stage replaced its earlier state, for a gain of under 0.5 eV. That earlier state could still be the lower in a larger supercell or a hybrid.", "To scale any error here, 0.1 eV is 5.5% of this crystal's gap in HSE06. The tests and other runs of ours that the methods' notes cite mostly used earlier builds of the programs."], "on r²SCAN+rVV10": ["Aligned by the mean electrostatic potential, HSE06's valence-band top lies 0.23 eV below r²SCAN+rVV10's, and its conduction-band bottom 0.15 eV above r²SCAN+rVV10's, whose gap is 1.45 eV with the supercell's settings. Unless it is said below, a deep level stays put while those edges move, so its depth changes by that edge's shift.", "With r²SCAN+rVV10, VASP also relaxed the states that are stable or nearly so in a larger supercell, of 120 atoms whose images lie 16.0 Å apart, and corrected them likewise. That changed their energies by +0.47 eV at +5, +0.25 eV at +4, +0.13 eV at +3, +0.09 eV at +2, 0.00 eV at +1, −0.01 eV at 0, 0.00 eV at −1, +0.13 eV at −2 and +0.25 eV at −3. In that cell they and the perfect crystal were last relaxed with four k-points in place of one, which by itself changed their energies by up to 0.01 eV. The results include those changes, while the structures and the relaxation that follows a capture are the first cell's. Any other charge takes the change of the nearest one that was repeated. Counting from the valence-band top, the first cell alone gave (+5/+3) at 0.59 eV; (+3/−1) at 0.59 eV; (−1/−3) at 1.19 eV. A still larger cell might move (+5/+4), (+4/+3) and (−1/−3) by up to as much again, either way.", "The level (+3/0) takes more than one electron at once (negative U), and there the charge +2 lies 0.16 eV higher and +1 lies 0.03 eV higher. The level (−1/−3) takes more than one electron at once (negative U), and there the charge −2 lies 0.77 eV higher.", "At a charge of −3, it has 3 Sb at 2.05 Å, and 3 Sb atoms have moved 0.7 to 0.8 Å towards it. At a charge of −1, it has 1 S at 1.69 Å, and one S atom has moved 0.9 Å away from it. At a charge of 0, with one unpaired electron and 50% of the atoms' spin on one N and one S, it has 1 S at 1.66 Å, and one S atom has moved 0.8 Å away from it. At a charge of +3, it has 2 S at 1.67 to 1.70 Å. At a charge of +4, with one unpaired electron and 56% of the atoms' spin on one N and one S, it has 2 S at 1.66 Å.", "At a charge of +1 it or the atoms near it can rearrange, but the best such structure that was found misses being stable by 0.03 eV where it comes nearest: it has 1 S at 1.60 Å, and one S atom has moved 1.0 Å away from it.", "From its element at 0 K, whatever else that would form, it costs 1.03 eV less.", "The atoms then move, by 3.3 amu^½ Å in mass-weighted distance, and give 0.25 eV to phonons. Of that relaxation, 0.07 eV is the correction for the cell's size, mostly for the ions' polarisation beyond it. The motion and its forces are only those within the cell. By the forces that set off that motion, the phonons' mean energy is 30 meV. Any error in HSE06's gap passes into these energies. That isn't among the levels above, since the state at a charge of +2 misses being stable by 0.16 eV where it comes nearest. In that state, with one unpaired electron and 32% of the atoms' spin on one N, it has 2 S at 1.69 to 1.73 Å. In our tests of an earlier version of this method in GaN, emission peaks were 0.15 to 0.9 eV too low, or 4 to 26% of its gap. In r²SCAN+rVV10 a larger supercell with four k-points makes the relaxation energy 52% higher. Neither cell's value is known to be right. This capture's own is the first cell's, so it and the distance, Huang–Rhys factor, barrier and emission that go with it can't be trusted. The zero-phonon line doesn't depend on it.", "At a charge of +5 at least one starting structure didn't settle, or moved atoms too far out for this cell, and is left out. At a charge of +5 the correction for the cell's size is −0.3 eV. It takes the charge as a point, and hasn't been tested here at so high a charge, so what rests on that state is less sure than usual.", "N₂ is taken as no richer than at 1000 K and 1 bar, and all else is at 0 K.", "The charge +4 is stable by only 0.01 eV, which is within this method's error, so it may not be stable at all. Its structure at a charge of +5 isn't described here, and may differ by bonds that are broken or made.", "The chemical potentials rest on energies at 0 K in r²SCAN+rVV10, by our DFT code, of the elements, the host and any competing phases, each relaxed within its symmetry and searched for lower magnetic states in small cells. Those phases were picked from lists of known and predicted crystals by earlier calculations and learned potentials' estimates, so one may have been missed. Unmeasured cells that seem to be only the host with a little of the guest weren't counted."], "on HSE06": ["Our DFT code then relaxed the perfect cell and twelve of the defect's structures in HSE06, on the same lattice but without dispersion forces. The perfect cell's atoms moved by up to 0.03 Å, which gained 0.14 eV, and the defect's structures were given the same moves beforehand. The valence-band top and the gap of 1.84 eV are HSE06's by our DFT code for the crystal's own cell, whose atoms were relaxed likewise, but on a k-mesh and with its symmetry kept. That widened the gap by 0.01 eV.", "At each structure's end our DFT code searched for a lower electronic state, with the net spin free. The atoms were held in that search, so it can miss a state that is lower only once they have moved. For the states that count it found none more than 0.03 eV lower.", "With r²SCAN+rVV10, VASP also relaxed the states that are stable or nearly so in a larger supercell, of 120 atoms whose images lie 16.0 Å apart, and corrected them likewise. That changed their energies by +0.47 eV at +5, +0.25 eV at +4, +0.13 eV at +3, +0.09 eV at +2, 0.00 eV at +1, −0.01 eV at 0, 0.00 eV at −1, +0.13 eV at −2 and +0.25 eV at −3. In that cell they and the perfect crystal were last relaxed with four k-points in place of one, which by itself changed their energies by up to 0.01 eV. HSE06 wasn't run in that cell, and its energies at those charges are given the same changes. A still larger cell might move a level by up to as much again, either way. Any other charge takes the change of the nearest one that was repeated.", "As the Fermi level rises through the gap, the defect's charge goes from +5 to +4, then +3, then −1, then −3. (+5/+4) lies 0.31 eV above the valence-band top and 1.53 eV below the conduction-band bottom. (+4/+3) lies 0.43 eV above the valence-band top and 1.41 eV below the conduction-band bottom. (+3/−1) lies 0.56 eV above the valence-band top and 1.28 eV below the conduction-band bottom. It takes more than one electron at once (negative U), and there the charge +2 lies 0.12 eV higher, +1 lies 0.16 eV higher and 0 lies 0.07 eV higher. (−1/−3) lies 1.33 eV above the valence-band top and 0.50 eV below the conduction-band bottom. It takes more than one electron at once (negative U), and there the charge −2 lies 0.94 eV higher.", "Counting from the valence-band top, the study from r²SCAN+rVV10's energies, in HSE06's gap of 1.83 eV on r²SCAN's structure, has (+5/+4) at 0.41 eV; (+4/+3) at 0.43 eV; (+3/0) at 0.56 eV; (0/−1) at 0.57 eV; (−1/−3) at 1.31 eV.", "At a charge of −3, it has 3 Sb at 2.03 Å, and 3 Sb atoms have moved 0.8 to 0.9 Å towards it. At a charge of −1, it has 1 S at 1.68 Å, and one S atom has moved 0.9 Å away from it. At a charge of +3, it has 2 S at 1.69 to 1.72 Å. At a charge of +4, with one unpaired electron and 65% of the atoms' spin on one S and one N, it has 2 S at 1.64 to 1.69 Å. At a charge of +5, it has 2 S at 1.61 Å.", "At a charge of +1 it can rearrange, but the best such structure that was found misses being stable by 0.16 eV where it comes nearest: it has 1 S at 1.59 Å, and one S atom has moved 1.0 Å away from it.", "The defect's own relaxation in HSE06 gained 0.08 eV at +5, 0.19 eV at +4, 0.19 eV at +3, 0.11 eV at +2, 0.02 eV at +1, 0.03 eV at 0, 0.02 eV at −1, 0.08 eV at −2 and 0.13 eV at −3.", "The following capture's numbers are only for information, and aren't settled, since one of its two states isn't counted as stable. At a charge of +3 the defect can capture an electron from the conduction-band bottom, which frees 1.15 eV. The atoms then move, by 8.7 amu^½ Å in mass-weighted distance, and give 0.58 eV to phonons, so the emission peaks at 0.57 eV. Of that relaxation, 0.11 eV is the correction for the cell's size, mostly for the ions' polarisation beyond it. The motion and its forces are only those within the cell. By the forces that set off that motion, the phonons' mean energy is 26 meV, and so the Huang–Rhys factor is 22. That makes the band 0.29 eV wide at half its height in the cold, and 0.42 eV at 300 K. The two states' parabolas cross 0.14 eV up, which is the classical barrier to capture without light. Any error in HSE06's gap passes into these energies. This capture is at the level (+3/+2), 0.68 eV above the valence-band top and 1.15 eV below the conduction-band bottom. That isn't among the levels above, since the state at a charge of +2 misses being stable by 0.12 eV where it comes nearest. In that state, with one unpaired electron and 59% of the atoms' spin on one N and two S, it has 2 S at 1.68 Å.", "At a charge of +5 at least one starting structure didn't settle, or moved atoms too far out for this cell, and is left out. At a charge of +5 the correction for the cell's size is −0.5 eV. It takes the charge as a point, and hasn't been tested here at so high a charge, so what rests on that state is less sure than usual.", "The charge +4 is stable by only 0.06 eV, which is within this method's error, so it may not be stable at all.", "The search can miss holes that are trapped on separate anions, and the hybrid was given a further start for them only where its notes say so, on one choice of atoms. So a state with several holes may lie lower than any here, by some tenths of an eV or more, which would move or add levels on the valence band's side."], "on DD-RSH-CAM": ["Our DFT code then relaxed the perfect cell and twelve of the defect's structures in DD-RSH-CAM, on the same lattice but without dispersion forces. The perfect cell's atoms moved by up to 0.03 Å, which gained 0.10 eV, and the defect's structures were given the same moves beforehand. The valence-band top and the gap of 1.81 eV are DD-RSH-CAM's by our DFT code for the crystal's own cell, whose atoms were relaxed likewise, but on a k-mesh and with its symmetry kept. That widened the gap by 0.01 eV. DD-RSH-CAM's share of exact exchange falls from 100% at short range to 9% at long range, which is the inverse of the crystal's electronic permittivity, and is half way between at 0.4 Å.", "At each structure's end our DFT code searched for a lower electronic state, with the net spin free. The atoms were held in that search, so it can miss a state that is lower only once they have moved. For the states that count it found none more than 0.03 eV lower.", "With r²SCAN+rVV10, VASP also relaxed the states that are stable or nearly so in a larger supercell, of 120 atoms whose images lie 16.0 Å apart, and corrected them likewise. That changed their energies by +0.47 eV at +5, +0.25 eV at +4, +0.13 eV at +3, +0.09 eV at +2, 0.00 eV at +1, −0.01 eV at 0, 0.00 eV at −1, +0.13 eV at −2 and +0.25 eV at −3. In that cell they and the perfect crystal were last relaxed with four k-points in place of one, which by itself changed their energies by up to 0.01 eV. DD-RSH-CAM wasn't run in that cell, and its energies at those charges are given the same changes. A still larger cell might move a level by up to as much again, either way. Any other charge takes the change of the nearest one that was repeated.", "As the Fermi level rises through the gap, the defect's charge goes from +5 to +4, then +3, then −1, then −3. (+5/+4) lies 0.30 eV above the valence-band top and 1.51 eV below the conduction-band bottom. (+4/+3) lies 0.43 eV above the valence-band top and 1.39 eV below the conduction-band bottom. (+3/−1) lies 0.57 eV above the valence-band top and 1.24 eV below the conduction-band bottom. It takes more than one electron at once (negative U), and there the charge +2 lies 0.09 eV higher, +1 lies 0.14 eV higher and 0 lies 0.03 eV higher. (−1/−3) lies 1.34 eV above the valence-band top and 0.47 eV below the conduction-band bottom. It takes more than one electron at once (negative U), and there the charge −2 lies 0.84 eV higher.", "Counting from the valence-band top, the study from r²SCAN+rVV10's energies, in HSE06's gap of 1.8 eV, has (+5/+4) at 0.41 eV; (+4/+3) at 0.43 eV; (+3/0) at 0.56 eV; (0/−1) at 0.57 eV; (−1/−3) at 1.31 eV. That puts (+5/+4) 1.42 eV, (+4/+3) 1.40 eV, (+3/0) 1.27 eV, (0/−1) 1.26 eV and (−1/−3) 0.52 eV below HSE06's conduction-band bottom.", "At a charge of −3, it has 3 Sb at 2.02 Å, and 3 Sb atoms have moved 0.8 to 0.9 Å towards it. At a charge of −1, it has 1 S at 1.68 Å, and one S atom has moved 0.9 Å away from it. At a charge of +3, it has 2 S at 1.68 to 1.71 Å. At a charge of +4, with one unpaired electron and 64% of the atoms' spin on one S and one N, it has 2 S at 1.64 to 1.68 Å. At a charge of +5, it has 2 S at 1.61 Å.", "At a charge of +1 it can rearrange, but the best such structure that was found misses being stable by 0.14 eV where it comes nearest: it has 1 S at 1.59 Å, and one S atom has moved 1.0 Å away from it.", "The defect's own relaxation in DD-RSH-CAM gained 0.07 eV at +5, 0.17 eV at +4, 0.16 eV at +3, 0.11 eV at +2, 0.02 eV at +1, 0.04 eV at 0, 0.01 eV at −1, 0.06 eV at −2 and 0.11 eV at −3.", "The following capture's numbers are only for information, and aren't settled, since one of its two states isn't counted as stable. At a charge of +3 the defect can capture an electron from the conduction-band bottom, which frees 1.15 eV. The atoms then move, by 7.8 amu^½ Å in mass-weighted distance, and give 0.54 eV to phonons, so the emission peaks at 0.61 eV. Of that relaxation, 0.10 eV is the correction for the cell's size, mostly for the ions' polarisation beyond it. The motion and its forces are only those within the cell. By the forces that set off that motion, the phonons' mean energy is 24 meV, and so the Huang–Rhys factor is 23. That makes the band 0.27 eV wide at half its height in the cold, and 0.41 eV at 300 K. The two states' parabolas cross 0.17 eV up, which is the classical barrier to capture without light. Any error in DD-RSH-CAM's gap passes into these energies. This capture is at the level (+3/+2), 0.66 eV above the valence-band top and 1.15 eV below the conduction-band bottom. That isn't among the levels above, since the state at a charge of +2 misses being stable by 0.09 eV where it comes nearest. In that state, with one unpaired electron and 48% of the atoms' spin on one N and one S, it has 2 S at 1.67 Å.", "At a charge of +5 at least one starting structure didn't settle, or moved atoms too far out for this cell, and is left out. At a charge of +5 the correction for the cell's size is −0.5 eV. It takes the charge as a point, and hasn't been tested here at so high a charge, so what rests on that state is less sure than usual.", "The charge +4 is stable by only 0.07 eV, which is within this method's error, so it may not be stable at all.", "The search can miss holes that are trapped on separate anions, and the hybrid was given a further start for them only where its notes say so, on one choice of atoms. So a state with several holes may lie lower than any here, by some tenths of an eV or more, which would move or add levels on the valence band's side."]}, "run_times": ["HSE06 single point, with a search for lower states, in our DFT code, 2 runs (60 to 61 atoms): 406 to 531 s each on 8 vCPUs (AMD EPYC, Intel Xeon).", "HSE06 relaxation, with a search for lower states, in our DFT code, 14 runs (60 to 61 atoms): 402 to 3,204 s each on 8 vCPUs (AMD EPYC, Intel Xeon).", "HSE06 band edges of the host in our DFT code, 2 runs (20 atoms): 53 to 57 s each on 16 vCPUs (AMD EPYC).", "HSE06 relaxation of the host's own cell in our DFT code (20 atoms): 162 s on 8 vCPUs (Intel Xeon).", "DD-RSH-CAM single point, with a search for lower states, in our DFT code, 2 runs (60 to 61 atoms): 634 to 1,550 s each on 8 vCPUs (Intel Xeon).", "DD-RSH-CAM relaxation, with a search for lower states, in our DFT code, 14 runs (60 to 61 atoms): 556 to 4,955 s each on 8 vCPUs (AMD EPYC, Intel Xeon).", "DD-RSH-CAM band edges of the host in our DFT code, 2 runs (20 atoms): 72 to 82 s each on 16 vCPUs (AMD EPYC).", "DD-RSH-CAM relaxation of the host's own cell in our DFT code (20 atoms): 129 s on 8 vCPUs (AMD EPYC).", "HSE06 single point of a reference in our DFT code (2 atoms): 8 s on 8 vCPUs (AMD EPYC).", "r²SCAN+rVV10 single point, with a search for lower states, in our DFT code, 7 runs (60 to 61 atoms): 48 to 180 s each on 8 vCPUs (AMD EPYC, Intel Xeon).", "r²SCAN+rVV10 single point of a reference in our DFT code (2 atoms): 3 s on 8 vCPUs (AMD EPYC).", "G₀W₀ of the host in our DFT code (20 atoms): 75 s on 16 vCPUs (Intel Xeon).", "G₀W₀ of a doped supercell in our DFT code, 4 runs (61 atoms): 97 to 239 s each on 16 vCPUs (Intel Xeon)."]}